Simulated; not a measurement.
{"formula": "SbI3", "space_group": "R-3", "property": "self-trapping of a carrier as a small polaron", "of": {"carrier": "hole"}, "method": {"name": "r²SCAN+rVV10 supercell at one k-point, searched from several distortions in PBEsol, with the carrier's self-interaction avoided by taking its energy from an orbital of the distorted, neutral cell and its forces from a run with a twentieth of it, and corrected for the cell's size", "program": "VASP 6.6.1, with our DFT code for the permittivities, and pydefect 0.10.1 for the correction", "known_error": "In 34 cases in oxides and halides, of which only three were free holes, it agreed with measurement on whether a carrier traps itself."}, "notes": ["The remaining notes are on the crystal's structure and ground state.", "The gap of a halide in r²SCAN+rVV10 is typically 25 to 35% too narrow, by our tests.", "With spin–orbit coupling a gap in r²SCAN+rVV10 is usually too narrow, so it needn't be nearer the real one than the gap without."], "caution": "Some of these results are doubtful; see the notes after them.", "values": {"trapping_energy_eV": null}, "structure": {"cell": {"a": 7.424, "c": 20.703}, "sites": [["Sb", "6c", 0, 0, 0.1683], ["I", "18f", 0.0058, 0.3366, 0.919]], "relaxed_in": "r²SCAN+rVV10", "starting_structure": "a measured one from the Crystallography Open Database"}, "ground_state": {"method": "r²SCAN+rVV10", "program": "our DFT code", "energy_above_hull_meV_per_atom": 0, "magnetic_order": "none"}, "notes_on_the_results": {"notes": ["The supercell has 48 atoms, and its images lie 13.3 Å apart. In that cell, at one mean-value k-point, away from Γ, VASP relaxed four starting distortions with PBEsol, and then with r²SCAN+rVV10 the two lowest that stayed localised. In r²SCAN+rVV10, at that k-point, the undistorted cell's highest filled orbital is 81% on I and 19% on Sb, counting only what lies within spheres about the atoms. The hole's level is the energy of the highest filled orbital of the distorted, neutral cell.", "The numbers below aren't settled, and the hole may not be trapped at all, since it is spread over many atoms, and bound only by the correction for the cell's size.", "The hole may trap itself, but gains only 0.10 eV over a free one at the valence-band top, which is within this method's error. Its level lies 0.38 eV above that edge, and the distortion costs 0.28 eV of that. In this small cell the hole is on the verge of spreading out, so these numbers are for the lowest-energy structure in which it stayed localised. The true polaron may be a little wider, with a slightly different energy, and its level's depth is less certain than usual.", "17% of its orbital is on one Sb, with 58% in all on six I nearby. The Sb's 6 bonds to I, of 3.00 to 3.07 Å, shorten by 0.06 Å.", "These energies already include pydefect's correction for the cell's small size, mostly for the ions' polarisation beyond it. It lowers the hole's energy by 0.15 eV and deepens its level by 0.26 eV, but those parts depend on the supercell, and only the totals belong to the crystal. The correction uses a high-frequency permittivity of 5.6 to 7.4 by axis, and a static permittivity of 7 to 22 by axis.", "Other starting structures left the hole on a pair of I that were 4.23 Å apart, 0.31 eV higher. Spin–orbit coupling is left out, which on I could change the trapping energy by a tenth of an eV or more.", "Hopping barrier: not settled, since at a hop's midpoint the carrier spreads too far for this cell to show whether it is still bound."]}, "run_times": {"this_property": ["Our DFT code, r²SCAN single point, 2 runs (8 atoms): 9 s (3×3×3 k-mesh) and 13 s (5×5×5 k-mesh) on 4 vCPUs (AMD EPYC).", "Our DFT code, r²SCAN single point with band energies, 3 runs (8 atoms, 3×3×3 k-mesh): from 11 s (bands at 15 k-points) to 17 s (bands at 51 k-points) on 4 vCPUs (AMD EPYC), summing to 43 s.", "Our DFT code, r²SCAN DFPT Γ-point phonons, permittivity and Born charges with their ground state (8 atoms, 4×4×4 k-mesh, further k-points of its own for the field's response): 23 s on 16 vCPUs (AMD EPYC).", "pydefect, finite-size charge corrections, 6 runs: 2 to 3 s each on 4 vCPUs (Intel Xeon), summing to 15 s."]}}